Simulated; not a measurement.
{"formula": "La2PdZn3", "space_group": "Pmm2", "property": "optical response and colour of a metal", "method": {"name": "r²SCAN", "program": "dft", "known_error": "In our tests on 21 metals, its reflectance near 633 nm missed the measured one by 4 percentage points in the median, but by 19 to 28 in copper, TiN and AuAl₂, and in an earlier test by 38 in VN."}, "notes": ["The spectrum is that of independent particles, without local fields or spin–orbit coupling. The free electrons' damping isn't calculated, but taken as 0.1 eV. The transitions between bands are smeared by 0.1 eV, and their lifetimes, which would smooth peaks and dips, are left out.", "A reflectance is a flat surface's at normal incidence, and the colour is that of its mirror reflection in daylight. They and ε are means over polarisations. The film is free-standing and has that mean ε, and the sunlight is AM1.5G. The sphere is far smaller than the wavelength, and a value for a range is a mean over photon energy.", "r²SCAN misplaces the f levels of La, so the transitions from or to them are unreliable.", "The lowest plasmon is taken as the first energy at which ε₁ rises through zero with an ε₂ under 2, or under 5 if that zero is sharp. The strongest peak of energy loss can lie far higher. Over 8 eV ε₁ often grazes zero, so the plasmon can be many eV wide, and another zero could have counted. Its energy hasn't been tested against measurement."], "values": {"unscreened_plasma_energy_of_free_electrons_eV": 3.64, "least_unscreened_plasma_energy_over_polarisations_eV": 3.04, "polarisation_of_plasmon_and_onset": "along c", "lowest_plasmon_eV": 11.82, "interband_onset_eV": null, "reflectance_percent": {"450 nm": 51, "550 nm": 60, "633 nm": 66, "650 nm": 68}, "permittivity_at_633_nm": {"ε1": -9.4, "ε2": 11}, "interband_ε2": {"0.5 eV": 115, "0.75 eV": 74, "1 eV": 46, "1.25 eV": 27, "1.5 eV": 18, "2 eV": 11, "3 eV": 7.2, "5 eV": 6.2}, "plasmonic_quality_−ε1/ε2_at_633_nm": 0.86, "colour_CIELAB": {"L*": 82, "a*": 0, "b*": 9, "C*": 9}, "sunlight_absorbed_by_an_opaque_piece_percent": 33, "daylight_through_a_10_nm_film_percent": 36, "width_of_hyperbolic_range_eV": 0.0, "absorption_of_a_small_sphere_in_water_um2_per_um3": {"400 to 700 nm": 28, "700 to 1350 nm": 4.3}, "mean_interband_ε2_from_800_to_2500_nm": 51}, "structure": {"cell": {"a": 3.861, "b": 4.508, "c": 7.834}, "sites": [["La", "1a", 0, 0, 0], ["La", "1b", 0, 0.5, 0.4742], ["Pd", "1c", 0.5, 0, 0.323], ["Zn", "1c", 0.5, 0, 0.6613], ["Zn", "1d", 0.5, 0.5, 0.1462], ["Zn", "1d", 0.5, 0.5, 0.8159]], "relaxed_in": "r²SCAN", "starting_structure": "a calculated one from the Alexandria database"}, "ground_state": {"method": "r²SCAN", "program": "dft", "energy_above_hull_meV_per_atom": 20, "magnetic_order": "none"}, "notes_on_the_results": {"notes": ["The free electrons' plasma energy is 3.64 eV (3.8 along a, 3.0 along b and 4.0 along c). The plasmon is given for light polarised along c, where the crystal conducts best. That polarisation's ε₁ first rises through zero at 4.15 eV, but with an ε₂ of 6.0 that is too damped to count as a plasmon. The lowest zero that is sharp, or has little loss, is the plasmon at 11.82 eV.", "For light polarised along c, the ε₂ of the transitions between bands is already over 1 at 0.3 eV, the lowest energy that is looked at, so no onset is given. A clear window, in which it stays under 1 just above the plasmon, is looked for only where the plasmon lies under 5 eV.", "At 633 nm, depending on the polarisation, it reflects 63% along a, 66% along b and 70% along c, a contrast of 7 points.", "The absorption of a small sphere of it in water has no strong, clear peak between 0.5 and 5 eV, but rises to 69 μm² per μm³ by 5 eV. The sphere's plasmon needs ε₁ near −3.5 and a small ε₂.", "From 3.81 eV to 4.68 eV, ε₁ is negative for one polarisation and positive for another, and that is the widest of several such stretches. But to count as hyperbolic it has to be larger in size than ε₂ in both, and no such range is 0.05 eV wide. Within that stretch it comes nearest at 4.00 eV, where ε is −2.4 + 6.9i along a, 1.7 + 6.1i along b and −0.39 + 6.2i along c."]}, "run_times": {"this_property": ["r²SCAN single point with independent-particle optics (6 atoms, 448 k-points, 224-point k-mesh for the optics, 108 bands, k·p interpolation between the k-points): 97 s on 4 vCPUs (AMD EPYC)."]}}